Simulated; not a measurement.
{"formula": "Na4BaP2", "space_group": "R-3m", "property": "effective masses", "method": {"name": "r²SCAN+rVV10 without spin–orbit coupling or phonons, as the bare bands' conductivity masses, averaged over each edge's carriers at 300 K", "program": "The DFT code and BoltzTraP2 26.3.1", "known_error": "In our tests against HSE06 with spin–orbit coupling, r²SCAN's mean masses were 8% off for the electrons of 12 semiconductors and 13% off for the holes of nine, which were mostly too light."}, "notes": ["A carrier's mass is the harmonic mean over directions.", "The distance to the next band is the least at one k-point, among the states within 0.1 eV of the edge.", "Coordinates of k are in the reciprocal axes of the conventional cell.", "The remaining notes are on the crystal's structure and ground state.", "The gap in r²SCAN+rVV10 is typically 20 to 30% too narrow, by our tests."], "values": {"electron_mass_mₑ": 0.2, "electron_masses_by_direction_mₑ": {"in the ab plane": 0.24, "along c": 0.14}, "electron_density_of_states_mass_mₑ": 0.19, "effective_density_of_conduction_states_at_300_K_per_cm3": 2.1e+18, "conduction_bottom_at": "Γ", "distance_to_the_next_conduction_band_eV": 1.32, "hole_mass_mₑ": 1.1, "hole_masses_by_direction_mₑ": {"in the ab plane": 1.8, "along c": 0.59}, "hole_density_of_states_mass_mₑ": 3.0, "effective_density_of_valence_states_at_300_K_per_cm3": 1.3e+20, "valence_top_at": "near k = (0.05, 0.05, 0)", "distance_to_the_next_valence_band_eV": 0.0}, "structure": {"cell": {"a": 4.869, "c": 25.548}, "sites": [["Na", "6c", 0, 0, 0.1384], ["Na", "6c", 0, 0, 0.4193], ["Ba", "3a", 0, 0, 0], ["P", "6c", 0, 0, 0.2528]], "relaxed_in": "r²SCAN+rVV10", "starting_structure": "a calculated one, made by putting other elements into a structure from the Materials Project or the Crystallography Open Database and relaxing it with the learned potential PET-OMat"}, "ground_state": {"method": "r²SCAN+rVV10", "program": "dft", "energy_above_hull_meV_per_atom": 19, "magnetic_order": "none"}, "run_times": {"this_property": ["r²SCAN+rVV10 single point with band energies, 2 runs (7 atoms, 50 k-points): 6 s (bands at 1 k-point) and 10 s (bands at 42 k-points) on 4 vCPUs (Intel Xeon).", "r²SCAN+rVV10 single point with band energies, 5 runs (7 atoms, 50 k-points): from 5 s (bands at 260 k-points) to 9 s (bands at 320 k-points) on 16 vCPUs, summing to 33 s.", "BoltzTraP2, band interpolation and Boltzmann transport (7 atoms, 4 bands, 588 irreducible k-points): 42 s on 4 vCPUs (Intel Xeon).", "Together these used 13 vCPU-minutes."]}}